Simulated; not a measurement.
{"step": "SiClF3* → SiClF2* + F*", "face": "NiSi₂(111)", "about": "Part of a network of reactions for the thermal atomic layer deposition of NiSi2 on itself. The slab was cut from the crystal at rev-vdW-DF2's lattice (a = 5.437 Å), and is 10.9 Å thick, with its lowest 50% of atoms held and Si outermost. In rev-vdW-DF2 it had the lowest surface energy of 18 endings of 9 low-index faces that aren't polar, each in its smallest cell, at chemical potentials midway between those of the film's equilibria with its two neighbouring solids. In rev-vdW-DF2's tests of this slab with Cl, CO and an adatom, a finer k-mesh than the energies' moved an energy of adsorption by up to 0.02 eV (2.5%), a wider cell (where the site was the same) by 0.009 eV (1.1%), and more held layers by 0.01 eV (1.2%), where the percentages are of those energies' mean size.", "method": "Plane-wave PAW DFT in our DFT code. rev-vdW-DF2 made the structures and vibrations, from starts that learned potentials proposed, and r²SCAN+rVV10, optB88-vdW and RPBE are single points on those structures. optB88-vdW is close kin to rev-vdW-DF2, so their agreement shows little, and RPBE has no dispersion, so it binds large fragments too weakly. A star marks what is adsorbed. Each fragment is alone in its cell on a clean face, where a film that grows is crowded and rough. Energies are electronic, with no zero-point energy unless they say so. The slab is Ni36Si72, with its lowest 54 atoms held, in a cell of 1.15 nm² by 30 Å, with a dipole correction. Its k-mesh is 2×2 shifted for structures and 3×3 shifted for energies, which are extrapolated from a Gaussian smearing of 0.2 eV. Each energy had a search for lower electronic states. rev-vdW-DF2's also tested for a magnet, and the other methods have spin only where it found one. Wavenumbers are with the slab held still, so by the reduced mass the stretch of a bond to one of its atoms is too low, by up to about half where that atom is much the lighter. Reactants and products are each at their lowest found, and apart, from runs that aren't among those timed here. For a metal complex that any cycle doses, a whole silane, H2, O2, O3 and N2O, that is only among the forms in which it lands from the gas. Free molecules and solids were relaxed in rev-vdW-DF2 too, in cells and meshes of their own, and each method has one cutoff for them and the slab. Atoms count as bonded within 1.22 times the sum of their covalent radii plus 0.1 Å, and hollows of different stacking aren't told apart.", "search": "The learned potential PET-MAD began 18 scans and 40 guesses with the bonds half made, and refined the lowest, which it also tried at 24 other places. Another learned potential climbed from 32 copies of the lowest tops. DFT tried 5 of the lowest paths, and a lower one may exist. Moves between sites and conformers are taken to be faster than the step. One calculator jumped between all these structures, which is the likely cause of any warning on its trajectory's energy.", "known_errors": ["Against 15 barriers of small molecules on Ru, Rh, Ir and NiAl, derived from measurements (three are those of functionals that match molecular beams, one of them RPBE), the mean absolute error was 0.41 eV (46% of the mean size) in rev-vdW-DF2, 0.50 (55%) in r²SCAN+rVV10, 0.35 (39%) in optB88-vdW and 0.16 (18%) in RPBE. On average rev-vdW-DF2 put the 7 from the gas 0.56 eV (77%) too low, the 5 splittings on the surface 0.29 eV (31%) too low and the 3 recombinations 0.28 eV (22%) too high. In rev-vdW-DF2, 29 differences between them of over 0.2 eV (0.87 on average) were 58% off, and 86% had the right sign. So rev-vdW-DF2 missed our pass mark (0.2 eV and 25%, with differences under 50% off and 85% right in sign). RPBE met it. Trends between faces are barely tested. No measured case had a halogen, a precursor or a large ligand, or was on Mo or a silicide.", "A random 162 steps were searched again on PET-MAD alone, about three times as hard and from another seed. In rev-vdW-DF2 its top was over 0.1 eV lower (about 14% of a typical barrier) in 24, and that much higher in 11. Only 10 of the lower ones were converged saddles that lead to the products, and those were at most 0.5 eV lower.", "As a test of the program alone, VASP made r²SCAN+rVV10 single points on the same structures for 1099 steps of smaller fragments without spin. Its barriers differed from our DFT code's by a mean 0.004 eV (0.6% of their mean size), and by at most 0.03."], "outcome": "The top is a saddle that was converged on DFT's forces, with a negative curvature along its mode. DFT relaxations from its two sides gave the structures before and after it. Those could stop at 0.05 eV/Å, so either may be a shelf and no true minimum.", "top_above_the_reactants_eV": {"rev-vdW-DF2": 0.95, "r²SCAN+rVV10": 1.08, "optB88-vdW": 0.92, "RPBE": 1.25, "range": "0.33 eV, 31% of their mean size (0.16 eV without RPBE)"}, "top_above_the_free_molecule_eV": {"rev-vdW-DF2": 0.69, "r²SCAN+rVV10": 0.79, "optB88-vdW": 0.58, "RPBE": 1.37, "range": "0.79 eV, 92% of their mean size (0.21 eV without RPBE)", "signs": "agree"}, "reaction_energy_eV": {"rev-vdW-DF2": -0.64, "r²SCAN+rVV10": -0.72, "optB88-vdW": -0.65, "RPBE": -0.49, "range": "0.23 eV, 37% of their mean size (0.08 eV without RPBE)", "signs": "agree"}, "rates": {"about": "By transition-state theory, at kT/h over the highest in free energy of the top and the two sides, with no tunnelling, diffusion or count of equivalent paths. Where two fragments meet, a constant is per site, and is to be multiplied by both coverages. The adsorbate's atoms vibrate harmonically on a rigid slab, with imaginary modes and those under 50 cm⁻¹ raised to that, which understates the entropy of what is loosely bound.", "°C": [200, 300, 400], "forward": {"rev-vdW-DF2_zero_point_change_to_the_top_eV": -0.04, "rev-vdW-DF2_prefactor_over_the_top_at_300_°C_per_s": "4.0e+11", "log10_rate_constant_per_s": {"rev-vdW-DF2": [2.0, 3.7, 4.9], "r²SCAN+rVV10": [0.6, 2.5, 3.9], "optB88-vdW": [2.3, 3.9, 5.1], "RPBE": [-1.2, 1.0, 2.6], "range": [3.5, 2.9, 2.5], "range_without_RPBE": [1.7, 1.4, 1.2]}}, "backward": {"rev-vdW-DF2_zero_point_change_to_the_top_eV": -0.02, "rev-vdW-DF2_prefactor_over_the_top_at_300_°C_per_s": "1.4e+12", "log10_rate_constant_per_s": {"rev-vdW-DF2": [-4.5, -1.6, 0.4], "r²SCAN+rVV10": [-6.8, -3.5, -1.2], "optB88-vdW": [-4.4, -1.5, 0.5], "RPBE": [-6.1, -2.9, -0.7], "range": [2.4, 2.0, 1.7], "range_without_RPBE": [2.4, 2.0, 1.7]}}, "from_the_gas": {"about": "Of an ideal gas that is trapped at every collision, and then either leaves or takes this step, on 15 sites a nm².", "collisions_per_site_and_s_at_10_Pa": [7400.0, 6700.0, 6200.0], "log10_chance_per_collision": {"rev-vdW-DF2": [-11.5, -10.1, -9.0], "r²SCAN+rVV10": [-12.5, -10.9, -9.8], "optB88-vdW": [-10.3, -9.1, -8.2], "RPBE": [-18.8, -16.1, -14.2], "range": [8.5, 7.0, 6.0], "range_without_RPBE": [2.2, 1.8, 1.6]}}}, "in_rev-vdW-DF2": {"apart": {"SiClF3*": "no bond to the slab", "F*": "F to 1 Si", "SiClF2*": "Si to 1 Si"}, "along_the_path": {"before": {"eV_against_the_top_on_the_structures_mesh": -0.97, "parting_F1–Si2_Å": 1.58, "bonded": "no bond to the slab"}, "top": {"eV_against_the_top_on_the_structures_mesh": 0.0, "parting_F1–Si2_Å": 1.78, "bonded": "Si to 1 Si"}, "after": {"eV_against_the_top_on_the_structures_mesh": -1.53, "parting_F1–Si2_Å": 4.0, "bonded": "F to 1 Si; Si to 1 Si"}}, "at_the_top": {"bonds_to_the_slab_Å": {"Si2–Si(s)": [2.43]}, "own_bonds_Å": {"F1–Si2": 1.78, "Si2–F3": 1.66, "Si2–F4": 1.61, "Si2–Cl5": 2.1}, "bader_charge_e": -0.52, "bader_charges_e": {"F1": -0.85, "Si2": 2.75, "F3": -0.85, "F4": -0.84, "Cl5": -0.73}, "work_function_eV": {"clean": 4.74, "with_it": 5.91}, "largest_move_of_a_slab_atom_Å": 0.14, "wavenumbers_cm-1": "69i 12 29 69 96 140 152 258 288 319 396 413 484 715 840", "structure_Å": "F1 0.00 0.00 1.83; Si2 -1.65 0.40 2.38; F3 -3.26 0.69 2.66; F4 -1.57 -0.88 3.36; Cl5 -0.98 2.24 3.13; Si(s) -2.24 0.37 0.03"}}, "notes": ["SiClF3* is taken as it lands from the gas, with no full bond from its Si to the slab. A form with one may be much lower, and may be the one in which it lands on another face.", "In RPBE the reactant lies above the free molecule at this structure, so that method's rates here mean little."], "run_times": ["a search for a fragment's poses with the learned potential PET-MAD (113 atoms): 975 s on 16 vCPUs (Intel Xeon).", "a search for a step's saddles with the learned potential PET-MAD (113 atoms): 4,144 s on 16 vCPUs (AMD EPYC).", "rev-vdW-DF2 search for a saddle and its ends in our DFT code, with the learned potential PET-MAD choosing the steps, 3 runs (113 atoms): 604 to 5,118 s each on 16 vCPUs (AMD EPYC).", "rev-vdW-DF2 relaxation of a slab in our DFT code (108 atoms): 33 s on 16 vCPUs (AMD EPYC).", "rev-vdW-DF2 single point on a slab in our DFT code, with a search for lower electronic states, 3 runs (108 to 113 atoms): 26 to 752 s each on 16 vCPUs (AMD EPYC, Intel Xeon).", "r²SCAN+rVV10 single point on a slab in our DFT code, with a search for lower electronic states, 2 runs (108 to 113 atoms): 154 to 390 s each on 16 vCPUs (AMD EPYC, Intel Xeon).", "optB88-vdW single point on a slab in our DFT code, with a search for lower electronic states, 2 runs (108 to 113 atoms): 47 to 88 s each on 16 vCPUs (AMD EPYC, Intel Xeon).", "RPBE single point on a slab in our DFT code, with a search for lower electronic states, 2 runs (108 to 113 atoms): 34 to 61 s each on 16 vCPUs (AMD EPYC).", "searches for saddles and their ends with a learned potential, and not DFT (113 atoms): 44 s on one shared H100.", "rev-vdW-DF2 relaxation of a held top in our DFT code, with the learned potential PET-MAD choosing the steps (113 atoms): 59 s on 16 vCPUs (AMD EPYC).", "rev-vdW-DF2 force constants of an adsorbate by finite differences in our DFT code (113 atoms): 1,070 s on 16 vCPUs (Intel Xeon)."]}